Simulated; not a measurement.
{"formula": "BaPd2GaSb", "space_group": "P4/nmm", "property": "Mössbauer parameters", "of": {"nucleus": "121Sb"}, "method": {"name": "r²SCAN", "program": "dft", "known_error": "In our tests its isomer shifts missed 16 measured ones by 0.5 mm/s on average, and its quadrupole couplings missed 83 measured ones of various elements, three of them Sb's, by 10% in the median."}, "notes": ["The parameters are for atoms at rest. Velocities are for the γ ray of 37.13 keV. The coupling is eQVzz, for the ground level's tabulated quadrupole moment Q of −543 mb (Stone, IAEA, INDC(NDS)-0833, 2021).", "The isomer shift is against InSb, from the density at the nucleus by a straight line that is fitted to the measured shifts of 16 sites. In our tests that line put InSb itself at +0.47 mm/s, and not at zero. How well it ranks similar crystals hasn't been tested.", "Spin–orbit coupling is left out, which can move the gradients at and beside Sb. In our tests it moved some heavy elements' by next to nothing, and Bi's in Bi₂Se₃ by over half."], "values": {"sites": {"Sb": {"isomer_shift_mm_per_s": 0.88, "quadrupole_coupling_mm_per_s": -4.13, "Vzz_1e21_V_per_m2": 9.42, "asymmetry": 0, "Vzz_axis": "along c (towards a neighbouring Pd)"}}}, "structure": {"origin_choice": 2, "cell": {"a": 4.703, "c": 10.373}, "sites": [["Ba", "2c", 0.25, 0.25, 0.2489], ["Pd", "2a", 0.75, 0.25, 0], ["Pd", "2c", 0.25, 0.25, 0.6003], ["Ga", "2b", 0.75, 0.25, 0.5], ["Sb", "2c", 0.25, 0.25, 0.8671]], "relaxed_in": "r²SCAN", "starting_structure": "a calculated one from the Open Quantum Materials Database"}, "ground_state": {"method": "r²SCAN", "program": "dft", "energy_above_hull_meV_per_atom": 90, "magnetic_order": "none"}, "notes_on_the_results": {"notes": ["By Löwdin's projections, Sb's valence shell holds 1.53 s and 3.49 p electrons, of which the p orbital along the axis of Vzz holds 1.11 electrons, and the two across it 1.19 each on average. These counts move charge from anions to cations, so they compare only between sites with like neighbours, and to about 0.03 electron. In our tests an imbalance of under 0.2 electron followed the gradient poorly. In a few test crystals an s electron was worth about −19 mm/s of shift, and a p electron +1."]}, "run_times": {"this_property": ["r²SCAN single point with electric field gradients (10 atoms, 1,690 k-points): 18 s on 16 vCPUs (AMD EPYC).", "r²SCAN single point with electric field gradients (10 atoms, 784 k-points): 40 s on 4 vCPUs (AMD EPYC).", "r²SCAN single point (10 atoms, 384 k-points): 36 s on 4 vCPUs (Intel Xeon).", "Together these used 9.9 vCPU-minutes."]}}